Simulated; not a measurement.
{"material": "amorphous SiO₂/largely crystalline HfO₂ with an oxide layer of 75% Gd and 25% Ge", "family": "dipole layers between amorphous silica and largely crystalline hafnia", "design": {"dopant": "Ge", "codopant": "Gd", "share": 75}, "added_cations_1e14_per_cm2": {"Gd": 5.44, "Ge": 1.81}, "method": "Learned potentials made this structure. NEP89 quenched the two films, and PET-MAD relaxed them, and then, with every mass set to 25 u, melted the middle of the stack at 5000 K, held it at 3200 K for 4.5 ps, cooled it to 1400 K in 9 ps and then to 100 K, and relaxed it. r²SCAN in VASP at 420 eV (PAW, Γ point, dipole correction) then relaxed it for up to 12 steps, towards 0.12 eV/Å. Atoms tagged 0 stayed where the potentials put them, and those tagged 2 moved as one body. A threshold shift is the vacuum step of a blank, which is the same stack with a layer of HfO₂, less this stack's. The learned potential is poor for open 4f shells, so it melted Y in place of Gd, and only the DFT relaxation tells the two apart. There Gd is trivalent, with its 4f electrons held in the core, so their levels are left out of the gap. Our DFT code has no PAW file of Eu, Gd or Yb with 4f in the core, so VASP calculated these cells. The undoped ones are our DFT code's.", "check_against_measurements": "This method missed its check: for six elements, differences between mean shifts were 0.32 V off, where 0.25 was allowed and predicting no change gives 0.44. That supports a large change's direction, and not its size. The other quantities are unchecked. Measured with Gd alone, in other stacks: about −0.35 V from a cap of unknown dose, though +0.11 V without the gate's silicon overlayer (Caraveo-Frescas et al., Applied Physics Letters, 2012). No measured shift was compared for Ge.", "limits": "There is no silicon channel, gate metal or fixed charge, and the layer was put at the interface by hand. The potentials have no explicit long-range electrostatics. PET-MAD's energies favour large dipoles more than r²SCAN's do, so it probably exaggerates differences between layers. The slab's free faces can set its gap. The melt's height is fixed by an assumed volume for each oxide, which the added thickness mostly repeats.", "note": "This is one small glass. Its step scatters from glass to glass by 0.6 to 1.2 V, depending on the layer, so only the mean of many is a prediction. A state's shares are of its weight inside VASP's PAW spheres, and another division would give other shares.", "zero_of_the_shifts": "The blank only adds HfO₂ to HfO₂, which should shift nothing, yet its vacuum step lies 0.26 ± 0.05 V from that of the stack with no layer, for an unknown cause. So the zero of these shifts is unsure by about that much, and those from the blank were mostly more negative than the measured ones.", "threshold_shift_of_all_cells_V": {"mean": -0.382, "standard_error": 0.074, "cells": 127, "mean_from_the_stack_with_no_layer": -0.122}, "r2SCAN": {"vacuum_step_hafnia_less_silica_eV": -0.81, "slab_gap_eV": 4.234, "highest_filled_state_shares": {"O": 0.95, "Si": 0.0, "Hf": 0.05, "Gd": 0.0, "Ge": 0.0}, "lowest_empty_state_shares": {"O": 0.19, "Si": 0.02, "Hf": 0.43, "Gd": 0.33, "Ge": 0.03}, "threshold_shift_V": -0.196, "largest_force_left_eV_per_angstrom": 0.107, "dopants": {"Gd": {"effective_coordination_number": 4.96, "oxygen_bond_angstrom": 2.278, "share_of_its_oxygens_on_Si": 0.29, "share_of_its_oxygens_on_Hf": 0.71}, "Ge": {"effective_coordination_number": 4.45, "oxygen_bond_angstrom": 1.782, "share_of_its_oxygens_on_Si": 0.56, "share_of_its_oxygens_on_Hf": 0.22}}, "Si_O_Si_bridges": 41, "oxygens_on_one_Si": 14, "O_O_bonds": 0}, "structure_from_the_learned_potentials": {"cell_angstrom": [10.5, 10.5, 29.0], "elements": "O Si O Si O O O O O O Si O Si O O O O Si O Si O O O Si O O Si O O O O Si Si Si O O Si O Si O O O O O O O Si Si Si O Si O Si Si O Si O O O O Si O Si Si O O O O O O Si O O Hf O O Hf Hf Hf Hf O Hf O O Hf O Hf Hf Hf Hf O Hf O O O Hf O O Hf Hf O O O O O O O O O O O Hf Hf O O O O O Hf O Hf Hf O Hf Hf O O O Hf O O O O O O O Hf O O O O O O O O O O O Gd O Gd Gd Gd O O Gd O Ge Ge O Gd O O O O", "tags": "011100111010010010100100011001100000111000110001110100000111101111111011211212222112122221111221122112222122121211212221211211122221121111121211111111111111111111111", "positions_angstrom": [[3.092, 1.121, 7.545], [10.216, 8.574, 11.541], [5.313, 5.379, 9.782], [6.607, 10.038, 13.456], [2.183, 6.984, 5.754], [3.866, 6.94, 7.794], [1.874, 2.279, 9.467], [10.461, 7.498, 10.374], [2.424, 7.277, 18.084], [9.058, 6.115, 8.463], [2.314, 9.953, 11.043], [5.565, 9.463, 7.386], [1.804, 0.98, 8.51], [0.48, 4.937, 9.912], [3.583, 2.873, 5.731], [0.832, 9.074, 6.392], [8.878, 3.307, 10.541], [8.568, 6.41, 6.952], [1.97, 10.165, 9.466], [7.041, 9.083, 7.948], [3.903, 4.361, 8.028], [6.802, 0.064, 11.912], [1.005, 6.893, 8.065], [4.42, 4.039, 6.514], [9.868, 6.897, 6.063], [8.074, 6.014, 13.981], [7.675, 10.176, 10.608], [9.535, 0.22, 5.384], [8.294, 2.97, 8.013], [5.335, 2.09, 15.216], [2.783, 0.96, 11.576], [8.001, 0.454, 5.917], [0.483, 0.132, 6.119], [3.167, 1.306, 5.94], [6.786, 10.088, 5.179], [8.024, 4.979, 6.33], [1.883, 5.758, 14.057], [4.682, 6.802, 12.531], [5.482, 4.045, 10.722], [7.524, 7.674, 7.194], [7.779, 2.079, 5.738], [0.487, 0.898, 7.566], [7.032, 9.087, 9.566], [6.18, 4.327, 12.153], [7.997, 10.326, 7.446], [5.934, 3.531, 6.72], [3.774, 6.914, 6.15], [7.894, 2.574, 9.526], [2.629, 2.476, 10.888], [3.293, 8.692, 11.302], [7.532, 3.424, 6.662], [2.139, 6.618, 12.688], [3.947, 5.738, 8.901], [5.308, 9.598, 5.79], [4.627, 8.132, 5.438], [0.841, 7.464, 6.541], [4.285, 0.281, 5.372], [8.019, 0.998, 9.785], [7.541, 0.274, 14.588], [0.963, 9.566, 11.859], [2.152, 6.091, 16.993], [4.343, 5.45, 5.686], [10.495, 6.326, 9.231], [3.348, 7.076, 11.652], [6.376, 2.99, 9.869], [2.411, 6.496, 15.419], [4.009, 3.289, 10.893], [3.082, 6.294, 10.215], [9.036, 9.552, 11.152], [1.712, 0.873, 5.307], [9.543, 6.303, 13.313], [7.937, 8.367, 17.863], [3.725, 3.212, 21.814], [7.897, 10.07, 19.335], [8.613, 3.44, 15.46], [8.926, 8.458, 23.769], [3.728, 6.51, 19.612], [10.223, 3.207, 23.397], [2.311, 8.46, 22.296], [4.975, 3.208, 23.399], [6.446, 10.208, 22.007], [6.086, 6.689, 13.944], [9.86, 10.404, 18.982], [8.975, 6.707, 21.811], [0.949, 8.724, 18.586], [8.925, 1.46, 23.769], [10.222, 6.707, 23.397], [10.224, 10.207, 23.398], [7.56, 1.458, 22.293], [3.471, 3.252, 19.489], [5.523, 9.745, 19.137], [5.956, 8.836, 17.371], [6.885, 8.452, 13.512], [8.975, 10.206, 21.812], [3.677, 8.461, 23.772], [9.895, 3.976, 16.984], [10.275, 7.366, 19.419], [3.676, 4.964, 23.773], [2.31, 4.961, 22.297], [6.637, 3.301, 19.453], [3.492, 5.188, 17.389], [0.867, 4.958, 23.819], [3.676, 1.461, 23.772], [8.926, 4.959, 23.77], [1.198, 6.71, 22.008], [2.475, 5.001, 20.125], [8.976, 3.208, 21.811], [6.119, 8.457, 23.817], [2.817, 8.542, 20.131], [6.448, 3.207, 22.008], [6.044, 3.59, 17.5], [4.974, 10.207, 23.398], [3.744, 10.477, 19.698], [7.601, 8.338, 20.266], [6.118, 1.457, 23.82], [5.358, 7.076, 18.391], [1.197, 3.208, 22.01], [1.197, 10.21, 22.009], [7.561, 4.958, 22.294], [0.063, 0.77, 15.785], [2.31, 1.459, 22.297], [8.463, 6.76, 19.342], [0.298, 8.581, 16.816], [7.56, 8.458, 22.294], [6.121, 5.626, 17.093], [2.426, 1.56, 20.219], [0.531, 2.701, 18.279], [3.725, 10.209, 21.813], [4.974, 6.707, 23.397], [6.446, 6.707, 22.007], [3.726, 6.711, 21.813], [7.683, 4.948, 20.162], [0.956, 3.203, 15.897], [0.868, 8.458, 23.821], [0.68, 5.49, 17.246], [7.677, 1.479, 20.164], [1.54, 1.445, 17.045], [4.661, 10.015, 16.429], [9.402, 5.323, 12.031], [0.868, 1.457, 23.821], [5.002, 4.687, 19.644], [6.118, 4.957, 23.819], [8.5, 2.948, 18.275], [3.206, 2.518, 17.605], [6.034, 7.398, 15.876], [9.821, 7.844, 12.952], [9.826, 2.941, 12.824], [0.24, 5.702, 14.225], [7.93, 3.809, 13.317], [8.056, 5.656, 17.567], [1.016, 2.326, 13.978], [9.894, 2.046, 19.901], [7.213, 2.042, 16.349], [2.785, 1.317, 15.145], [2.519, 4.266, 14.054], [9.154, 9.686, 16.129], [2.275, 10.374, 18.212], [4.404, 0.592, 15.107], [10.337, 3.943, 11.278], [1.487, 3.251, 11.766], [3.847, 3.638, 15.759], [5.632, 5.015, 15.174], [7.398, 0.149, 17.4], [4.987, 10.302, 13.679], [5.01, 1.932, 19.656]]}, "structure_after_r2SCAN": {"cell_angstrom": [10.5, 10.5, 29.0], "elements": "O Si O Si O O O O O O Si O Si O O O O Si O Si O O O Si O O Si O O O O Si Si Si O O Si O Si O O O O O O O Si Si Si O Si O Si Si O Si O O O O Si O Si Si O O O O O O Si O O Hf O O Hf Hf Hf Hf O Hf O O Hf O Hf Hf Hf Hf O Hf O O O Hf O O Hf Hf O O O O O O O O O O O Hf Hf O O O O O Hf O Hf Hf O Hf Hf O O O Hf O O O O O O O Hf O O O O O O O O O O O Gd O Gd Gd Gd O O Gd O Ge Ge O Gd O O O O", "tags": "011100111010010010100100011001100000111000110001110100000111101111111011211212222112122221111221122112222122121211212221211211122221121111121211111111111111111111111", "positions_angstrom": [[3.092, 1.121, 7.545], [10.177, 8.606, 11.544], [5.322, 5.394, 9.749], [6.501, 10.042, 13.324], [2.183, 6.984, 5.754], [3.866, 6.94, 7.794], [1.844, 2.296, 9.426], [10.418, 7.544, 10.358], [2.318, 7.294, 17.932], [9.058, 6.115, 8.463], [2.284, 9.975, 11.042], [5.565, 9.463, 7.386], [1.804, 0.98, 8.51], [0.466, 4.962, 9.887], [3.583, 2.873, 5.731], [0.832, 9.074, 6.392], [8.717, 3.502, 10.492], [8.568, 6.41, 6.952], [1.947, 10.172, 9.463], [7.041, 9.083, 7.948], [3.903, 4.361, 8.028], [6.695, 0.107, 11.8], [1.005, 6.893, 8.065], [4.42, 4.039, 6.514], [9.868, 6.897, 6.063], [8.001, 6.042, 13.913], [7.665, 10.221, 10.58], [9.535, 0.22, 5.384], [8.294, 2.97, 8.013], [5.224, 2.113, 15.009], [2.726, 0.994, 11.56], [8.001, 0.454, 5.917], [0.483, 0.132, 6.119], [3.167, 1.306, 5.94], [6.786, 10.088, 5.179], [8.024, 4.979, 6.33], [1.802, 5.743, 13.954], [4.595, 6.805, 12.505], [5.428, 4.038, 10.668], [7.524, 7.674, 7.194], [7.779, 2.079, 5.738], [0.487, 0.898, 7.566], [7.047, 9.108, 9.555], [6.088, 4.348, 12.098], [7.997, 10.326, 7.446], [5.934, 3.531, 6.72], [3.774, 6.914, 6.15], [7.837, 2.61, 9.513], [2.573, 2.508, 10.855], [3.247, 8.701, 11.266], [7.532, 3.424, 6.662], [2.036, 6.657, 12.618], [3.947, 5.738, 8.901], [5.308, 9.598, 5.79], [4.627, 8.132, 5.438], [0.841, 7.464, 6.541], [4.285, 0.281, 5.372], [8.074, 1.053, 9.801], [7.422, 0.324, 14.423], [0.93, 9.594, 11.86], [2.039, 6.069, 16.902], [4.343, 5.45, 5.686], [10.485, 6.355, 9.23], [3.281, 7.089, 11.62], [6.289, 2.948, 9.814], [2.401, 6.402, 15.332], [3.949, 3.318, 10.842], [3.062, 6.282, 10.193], [8.998, 9.602, 11.194], [1.712, 0.873, 5.307], [9.483, 6.332, 13.294], [7.826, 8.392, 17.71], [3.604, 3.284, 21.597], [7.823, 10.124, 19.151], [8.588, 3.427, 15.327], [8.804, 8.53, 23.552], [3.621, 6.547, 19.448], [10.101, 3.279, 23.18], [2.19, 8.532, 22.079], [4.853, 3.28, 23.182], [6.324, 10.28, 21.79], [6.028, 6.705, 13.868], [9.79, 10.402, 18.811], [8.853, 6.779, 21.594], [0.862, 8.753, 18.43], [8.804, 1.532, 23.552], [10.101, 6.779, 23.18], [10.102, 10.279, 23.181], [7.438, 1.53, 22.076], [3.377, 3.32, 19.265], [5.409, 9.796, 18.978], [5.861, 8.858, 17.245], [6.823, 8.463, 13.378], [8.853, 10.278, 21.594], [3.555, 8.533, 23.555], [9.859, 3.939, 16.828], [10.17, 7.397, 19.217], [3.554, 5.036, 23.556], [2.188, 5.033, 22.08], [6.544, 3.353, 19.298], [3.333, 5.128, 17.37], [0.745, 5.03, 23.602], [3.554, 1.533, 23.554], [8.804, 5.031, 23.553], [1.076, 6.782, 21.791], [2.369, 5.048, 19.945], [8.854, 3.28, 21.594], [5.998, 8.529, 23.6], [2.664, 8.615, 19.943], [6.326, 3.279, 21.791], [5.947, 3.627, 17.357], [4.852, 10.279, 23.181], [3.642, 10.549, 19.501], [7.506, 8.404, 20.072], [5.997, 1.529, 23.603], [5.22, 7.121, 18.232], [1.075, 3.28, 21.793], [1.076, 10.282, 21.792], [7.439, 5.03, 22.076], [-0.032, 0.789, 15.598], [2.188, 1.531, 22.08], [8.359, 6.814, 19.173], [0.245, 8.605, 16.647], [7.438, 8.53, 22.077], [6.007, 5.653, 16.978], [2.316, 1.634, 20.011], [0.47, 2.682, 18.084], [3.604, 10.281, 21.596], [4.852, 6.779, 23.18], [6.324, 6.779, 21.789], [3.604, 6.783, 21.596], [7.564, 5.016, 19.977], [0.947, 3.207, 15.747], [0.746, 8.53, 23.604], [0.559, 5.493, 17.124], [7.568, 1.516, 19.963], [1.481, 1.421, 16.869], [4.613, 10.062, 16.303], [9.408, 5.356, 12.015], [0.746, 1.529, 23.604], [4.912, 4.743, 19.466], [5.997, 5.029, 23.602], [8.445, 3.005, 18.134], [3.138, 2.461, 17.421], [5.934, 7.435, 15.752], [9.769, 7.88, 12.952], [9.722, 2.87, 12.646], [0.171, 5.741, 14.218], [7.866, 3.805, 13.208], [7.911, 5.715, 17.42], [0.894, 2.223, 13.844], [9.855, 2.057, 19.763], [7.103, 2.06, 16.198], [2.68, 1.245, 15.0], [2.411, 4.256, 13.857], [9.065, 9.653, 15.91], [2.176, 10.388, 18.038], [4.318, 0.594, 14.955], [10.267, 3.966, 11.209], [1.406, 3.267, 11.684], [3.722, 3.674, 15.588], [5.549, 5.046, 15.067], [7.334, 0.161, 17.236], [4.876, 10.254, 13.544], [4.908, 2.004, 19.473]]}, "run_times": ["melt and quench of 2 cells with the learned potential PET-MAD, 64 runs (165 atoms): 3,140 to 6,475 s each on 4 vCPUs (AMD EPYC, Intel Xeon).", "r²SCAN relaxation in VASP, 128 runs (165 atoms): 1,196 to 7,557 s each on 16 vCPUs (AMD EPYC, Intel Xeon).", "HSE06 single point in VASP, 4 runs (165 atoms): 1,632 to 2,377 s each on 16 vCPUs (AMD EPYC)."]}